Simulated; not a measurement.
{"formula": "HfN", "space_group": "P6_3/mmc", "property": "orbital make-up of the electronic states", "method": {"name": "r²SCAN, with Löwdin's projections of the states", "program": "our DFT code", "known_error": "In our tests on 61 crystals, our DFT code and VASP agreed within 0.05 eV on a centre and 1 point on a share nine times in ten, but another choice of orbitals often changes a share by 10 to 60% of itself, and typically moves a centre by 0.1 eV, or by 0.3 for an early metal's d and 0.7 for a metal's p."}, "notes": ["Our DFT code projects the states on free atoms' orbitals, made orthogonal by Löwdin's method, and our own script averages over energy, so counts and shares are approximate.", "A shell's centre is the mean energy of the middle 80% of its filled states, over all its element's atoms, and its marks are the means around their 10% and 90% points. Its count includes its share of the bonds, so a formally empty shell has one too.", "What a shell has below the lowest energy that is counted, as in the 2s bands of N, O and F, is left out, so its count can be short.", "Energies are from the Fermi level, and states are counted down to −12 eV. A shell may have gaps between its marks, so its centre is a mean and needn't be a level. Weight in a distant band can pull a mark far out, and the centre too.", "Densities of states are of both spins, and are converged to about 5%, except beside narrow peaks and in dips. Those at the Fermi level are averaged over about 0.1 eV, so beside a steep edge they take in its tail.", "The rest of the states lies in shells that aren't named, such as most elements' outer s, or in no orbital, as between the atoms. Most metals' empty p shells aren't projected on, so their neighbours' counts and shares take in part of that weight.", "These states are calculated without spin–orbit coupling, which would split Hf 5d."], "caution": "The crystal's structure or ground state is in some doubt; see the notes after the results.", "values": {"filled_shells": {"Hf 5d": {"electrons_per_atom": 2.4, "centre_eV": -4.26, "lower_mark_eV": -7.1, "upper_mark_eV": -0.7}, "N 2p": {"electrons_per_atom": 4.1, "centre_eV": -5.29, "lower_mark_eV": -7.1, "upper_mark_eV": -3.3}}, "states_at_the_fermi_level_per_eV_per_atom": 0.22, "mean_states_per_eV_per_atom_in_ranges_from_the_fermi_level": {"−1.5 to 0 eV": 0.22, "−0.3 to 0 eV": 0.22, "0 to 0.3 eV": 0.23, "0 to 1.5 eV": 0.28}, "shares_at_the_fermi_level_percent": {"Hf 5d": 78, "N 2p": 16, "the rest": 6}, "states_at_the_fermi_level_per_eV_per_atom_of_its_element": {"Hf 5d": 0.34, "N 2p": 0.072}}, "structure": {"cell": {"a": 3.144, "c": 5.426}, "sites": [["Hf", "2c", "1/3", "2/3", 0.25], ["N", "2a", 0, 0, 0]], "relaxed_in": "r²SCAN", "starting_structure": "a calculated one from the Alexandria database"}, "ground_state": {"method": "r²SCAN", "program": "our DFT code", "energy_above_hull_meV_per_atom": 52, "magnetic_order": "none"}, "notes_on_the_results": {"notes": ["Within 1.5 eV of the Fermi level the density of states, per eV and atom and averaged over about 0.1 eV, is highest (0.39) at +1.00 eV. Within 1.5 eV of the Fermi level it is lowest (0.22) at −0.15 eV.", "The remaining notes are on the crystal's structure and ground state.", "The crystal lies 52 meV per atom above another structure of this formula, one from OQMD in space group P6_3/mmc too but with its atoms arranged differently.", "Another structure of this formula, a measured one (COD 1539063) in space group Fm-3m, lies 13 meV per atom below the crystal."]}, "run_times": {"this_property": ["Our DFT code, r²SCAN single point with density of states (4 atoms, 1,183 k-points, 6,912-point k-mesh for the density of states): 14 s on 4 vCPUs (AMD EPYC)."]}}